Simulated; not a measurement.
{"molecule": "ZnMe(nBu)", "what": "How butyl(methyl)zinc ionises, takes up an electron and breaks into ions, in the gas", "formula": "C5H12Zn", "ligands": {"Me": "methyl", "nBu": "butyl"}, "about": "Each species is calculated as one molecule in vacuum, in its lowest form found. Molecules are chosen to fill series, and some have never been made.", "series": ["The ions of MMe(nBu), in the gas", "The ions of ZnMeX, in the gas", "Ions by the loss of Me from MMe(nBu), in the gas", "Ions by the loss of Me from ZnMeX, in the gas", "Ions by the loss of nBu from MMe(nBu), in the gas", "Ions by the loss of X from ZnMeX, in the gas"], "method": {"program": "PySCF 2.15.1, with density fitting. Our own code converges most of its orbitals, by direct minimisation, moves the atoms, and does some of its sums in a faster order.", "structures": "Relaxed in ωB97X-D3(BJ) and def2-TZVP (def2-SVP on C and H past 12 atoms), with core potentials beyond Kr, and with diffuse s and p functions for an anion. Differences of its forces gave the harmonic vibrations. Hirshfeld's charges and spins rest on spherical, spin-restricted Hartree–Fock atoms in their ground configurations, with fractional fillings.", "search": "A neutral's shapes, conformers and spins were searched with the learned potential OrbMol-v2, and then with DFT. Each ion was relaxed in its likely spins, first in def2-SVP, from the neutral's structure, from forms that the potential proposed and, with up to 8 atoms, from stretched and bent ones. It's the lowest form that any start reached, even if its bonds changed. Other isomers weren't searched for, and may lie lower.", "energies": "Differences of single points on those structures, with all electrons and scalar relativity (X2C), in x2c-TZVPPall with diffuse s, p and d functions (on H, x2c-TZVPall with a diffuse s). Each electronic state is the lowest found in ωB97X-D3(BJ), and the other methods start from it. Open shells are unrestricted, and so is a singlet where that was found to lower it. The main method is ωB97M-V, whose VV10 term is added after convergence, and B2GP-PLYP is a double hybrid. Each species has the spin that is lowest in ωB97M-V, unless all three other functionals put another lower. PBE0, and r²SCAN more so, tend to spread a hole or an extra electron too widely, which makes such ions too stable. An anion counts only if it holds its electron, in ωB97M-V and at its own structure, since the energy of one that doesn't depends on the basis.", "CCSD(T)": "On BHandHLYP's determinant of the same state, in x2c-QZVPPall with diffuse s to f functions (on H, x2c-TZVPPall with diffuse s and p). The empty orbitals are cut to the natural ones with fillings over about 10⁻⁴, and MP2 adds the rest. The valence is correlated, with the outer core of groups 1 to 12 and the filled d shell of groups 13 and 14. It isn't extrapolated to a complete basis.", "shared_terms": "Every method's value includes the same spin–orbit shift, from two-component X2C with Boettger's screening, in a split-valence basis, with 30% exact and 70% non-collinear Slater exchange, whose spin part is scaled where a transition metal's spin would otherwise change. In tests that scaling itself lowered a state by up to 0.14 eV (2% of an ionisation energy), and which states had it isn't recorded. The shift can also miss much of a degenerate level's lowering, which matters most in small radicals of heavy metals. Adiabatic values and thresholds are for 0 K, with the same unscaled zero-point energies. Vertical ones have none. An affinity is positive where the anion lies below the neutral.", "neutrals_whose_search_was_refined_in_PBE0-D3(BJ)_in_dft": ["ZnMe(nBu)", "CH3", "ZnMe", "nBu"]}, "checks_against_measurements": ["On 58 measured vertical ionisation energies of main-group molecules (all closed-shell, and mostly halides, hydrides and organics), ωB97M-V is off by a mean of 0.14 eV (1.3%), which passes the limit of 3% that was set beforehand, as do its trends. Its mean signed error is -0.7%, and its largest is 0.64 eV. Its differences between related molecules are 8% off, and 123 of the 123 that are clearly not zero have the right sign. The other methods' mean errors are PBE0-D3(BJ) 2.6% on 58, r²SCAN-D4 3.9% on 58, B2GP-PLYP-D3(BJ) 1.5% on 58, CCSD(T) 0.8% on 57.", "On 34 measured adiabatic ionisation energies of main-group molecules (mostly small hydrides, halides and alkyls, and none of Ga, In, Sn or Zn), ωB97M-V is off by a mean of 0.16 eV (1.6%), which passes the limit of 3% that was set beforehand, as do its trends. It had no case like this one, so this counts as unchecked.", "On 16 measured thresholds of dissociative ionisation (of halomethanes, three hydrides and three carbonyls), ωB97M-V is off by a mean of 0.25 eV (2.1%), which passes the limit of 3% that was set beforehand, as do its trends. It had no case like this one, so this counts as unchecked.", "Vertical affinities and the other thresholds have no check of their own."], "check_of_the_search": "120 of these molecules, of up to 25 atoms, were drawn at random and calculated again from other starts, with twice the search. Of 63 main-group ones, 59 kept their ionisation energies and adiabatic affinity within 0.05 eV (about 0.5% of an ionisation energy), and in 1 a value changed by over 0.2 eV or only one search found the ion. Of 57 with a transition metal, 54 kept their ionisation energies and adiabatic affinity within 0.05 eV (about 0.5% of an ionisation energy), and in none a value changed by over 0.2 eV or only one search found the ion.", "check_in_a_second_code": "Psi4 1.11 repeated ωB97M-V's single points for 56 small molecules drawn at random, from its own first guess and with no search for the electronic state. Of 99 adiabatic ionisation energies and affinities, 88 agree within 0.02 eV (about 0.2% of an ionisation energy, or 1% of an affinity), and 9 differ by over 0.1 eV. In 8 of those Psi4's total energies are the higher, as they would be if it stopped in a higher state. The median difference is 0.3 meV. ", "ionisation": {"vertical_ionisation_energy": {"eV": {"ωB97M-V": 8.92, "PBE0-D3(BJ)": 8.66, "r²SCAN-D4": 8.56, "B2GP-PLYP-D3(BJ)": 8.83, "CCSD(T)": 8.94}, "agreement": "They agree on its sign, and span 0.38 eV (4% of ωB97M-V's).", "of_which_eV": {"spin–orbit": 0.0}}, "adiabatic_ionisation_energy": {"eV": {"ωB97M-V": 8.31, "PBE0-D3(BJ)": 8.12, "r²SCAN-D4": 8.02, "B2GP-PLYP-D3(BJ)": 8.28, "CCSD(T)": 8.37}, "agreement": "They agree on its sign, and span 0.35 eV (4% of ωB97M-V's).", "of_which_eV": {"zero-point": -0.05, "spin–orbit": 0.0}}, "the_ion's_relaxation_from_the_neutral's_structure_in_ωB97M-V_eV": -0.56, "the_orbital_that_is_emptied_in_ωB97M-V": {"percent_on": {"C 2p": 80, "H 1s": 8, "C 2s": 5, "beyond the free atoms' filled and partly filled shells": 4}, "rms_radius_Å": 2.1, "without_that_electron_it_is_a": "doublet"}}, "attachment": {"notes": ["At the neutral's structure, ZnMe(nBu)⁻ isn't bound in these calculations, so no vertical affinity is given.", "No form of ZnMe(nBu)⁻ was found that holds its electron and lies less than 1 eV above ZnMe(nBu), in ωB97X-D3(BJ) and without zero-point energy."]}, "breaking": {"a_threshold_is": "The least energy that an electron has to bring, for two parts at rest in their lowest forms. An ion can appear later than that, since no barrier or rate of breaking is calculated, and attachment happens only at the molecule's resonances, which aren't calculated either. A negative threshold means that the step gives out energy. To break a bond into neutrals or an ion pair, an electron usually has to excite the molecule first, which can take several eV more than the energy given. Only the breaks that are listed were calculated, and another, such as one within a ligand or the loss of H2 or HX, may need less.", "breaks": [{"parts": [{"species": "Zn(nBu)", "name": "butylzinc", "spins": {"Zn(nBu)": "doublet", "Zn(nBu)⁺": "singlet", "Zn(nBu)⁻": "singlet"}, "in_ωB97M-V_eV": {"adiabatic ionisation energy": 6.75, "adiabatic electron affinity": 0.8}}, {"species": "CH3", "name": "methyl radical", "spins": {"CH3": "doublet", "CH3⁺": "singlet", "CH3⁻": "singlet"}, "in_ωB97M-V_eV": {"adiabatic ionisation energy": 9.74, "adiabatic electron affinity": 0.05}}], "thresholds": [{"bond dissociation energy at 0 K": "ZnMe(nBu) → Zn(nBu) + CH3", "eV": {"ωB97M-V": 3.14, "PBE0-D3(BJ)": 3.0, "r²SCAN-D4": 2.89, "B2GP-PLYP-D3(BJ)": 3.03, "CCSD(T)": 3.17}, "agreement": "They agree on its sign, and span 0.28 eV (9% of ωB97M-V's).", "of_which_eV": {"zero-point": -0.17, "spin–orbit": 0.0}}, {"dissociative ionisation": "e⁻ + ZnMe(nBu) → Zn(nBu)⁺ + CH3 + 2 e⁻", "eV": {"ωB97M-V": 9.89, "PBE0-D3(BJ)": 9.74, "r²SCAN-D4": 9.7, "B2GP-PLYP-D3(BJ)": 9.78, "CCSD(T)": 9.88}, "agreement": "They agree on its sign, and span 0.19 eV (2% of ωB97M-V's).", "of_which_eV": {"zero-point": -0.15, "spin–orbit": 0.0}, "dissociation_energy_of_ZnMe(nBu)⁺_into_these_in_ωB97M-V_eV": 1.58}, {"dissociative ionisation": "e⁻ + ZnMe(nBu) → Zn(nBu) + CH3⁺ + 2 e⁻", "eV": {"ωB97M-V": 12.88, "PBE0-D3(BJ)": 13.0, "r²SCAN-D4": 13.04, "B2GP-PLYP-D3(BJ)": 12.81, "CCSD(T)": 12.98}, "agreement": "They agree on its sign, and span 0.23 eV (2% of ωB97M-V's).", "of_which_eV": {"zero-point": -0.13, "spin–orbit": 0.0}, "dissociation_energy_of_ZnMe(nBu)⁺_into_these_in_ωB97M-V_eV": 4.57}, {"dissociative attachment": "e⁻ + ZnMe(nBu) → Zn(nBu)⁻ + CH3", "eV": {"ωB97M-V": 2.34, "PBE0-D3(BJ)": 2.29, "r²SCAN-D4": 2.19, "B2GP-PLYP-D3(BJ)": 2.29, "CCSD(T)": 2.33}, "agreement": "They agree on its sign, and span 0.15 eV (6% of ωB97M-V's).", "of_which_eV": {"zero-point": -0.22, "spin–orbit": 0.0}}, {"dissociative attachment": "e⁻ + ZnMe(nBu) → Zn(nBu) + CH3⁻", "eV": {"ωB97M-V": 3.09, "PBE0-D3(BJ)": 3.08, "r²SCAN-D4": 3.02, "B2GP-PLYP-D3(BJ)": 3.08, "CCSD(T)": 3.12}, "agreement": "They agree on its sign, and span 0.10 eV (3% of ωB97M-V's).", "of_which_eV": {"zero-point": -0.2, "spin–orbit": 0.0}}, {"ion pair": "e⁻ + ZnMe(nBu) → Zn(nBu)⁺ + CH3⁻ + e⁻", "eV": {"ωB97M-V": 9.84, "PBE0-D3(BJ)": 9.82, "r²SCAN-D4": 9.83, "B2GP-PLYP-D3(BJ)": 9.82, "CCSD(T)": 9.83}, "agreement": "They agree on its sign, and span 0.02 eV (0% of ωB97M-V's).", "of_which_eV": {"zero-point": -0.18, "spin–orbit": 0.0}}]}, {"parts": [{"species": "ZnMe", "name": "methylzinc", "spins": {"ZnMe": "doublet", "ZnMe⁺": "singlet", "ZnMe⁻": "singlet"}, "in_ωB97M-V_eV": {"adiabatic ionisation energy": 7.25, "adiabatic electron affinity": 0.81}}, {"species": "nBu", "name": "butyl radical", "spins": {"nBu": "doublet", "nBu⁺": "singlet", "nBu⁻": "singlet"}, "in_ωB97M-V_eV": {"adiabatic ionisation energy, to nBu⁺ (rearranged)": 6.95, "adiabatic electron affinity": -0.03}, "notes": ["nBu⁺ has 1 stretched or broken C–H bond (2.02 Å) and 1 new C–H contact at a bonding distance (1.11 Å)."]}], "thresholds": [{"bond dissociation energy at 0 K": "ZnMe(nBu) → ZnMe + nBu", "eV": {"ωB97M-V": 2.94, "PBE0-D3(BJ)": 2.79, "r²SCAN-D4": 2.7, "B2GP-PLYP-D3(BJ)": 2.88, "CCSD(T)": 3.09}, "agreement": "They agree on its sign, and span 0.39 eV (13% of ωB97M-V's).", "of_which_eV": {"zero-point": -0.16, "spin–orbit": 0.0}}, {"dissociative ionisation": "e⁻ + ZnMe(nBu) → ZnMe⁺ + nBu + 2 e⁻", "eV": {"ωB97M-V": 10.19, "PBE0-D3(BJ)": 10.1, "r²SCAN-D4": 10.14, "B2GP-PLYP-D3(BJ)": 10.11, "CCSD(T)": 10.32}, "agreement": "They agree on its sign, and span 0.22 eV (2% of ωB97M-V's).", "of_which_eV": {"zero-point": -0.12, "spin–orbit": 0.0}, "dissociation_energy_of_ZnMe(nBu)⁺_into_these_in_ωB97M-V_eV": 1.88}, {"dissociative ionisation": "e⁻ + ZnMe(nBu) → ZnMe + nBu⁺ (rearranged) + 2 e⁻", "eV": {"ωB97M-V": 9.89, "PBE0-D3(BJ)": 9.83, "r²SCAN-D4": 9.8, "B2GP-PLYP-D3(BJ)": 9.92, "CCSD(T)": 10.22}, "agreement": "They agree on its sign, and span 0.42 eV (4% of ωB97M-V's).", "of_which_eV": {"zero-point": -0.16, "spin–orbit": 0.0}, "dissociation_energy_of_ZnMe(nBu)⁺_into_these_in_ωB97M-V_eV": 1.58}, {"dissociative attachment": "e⁻ + ZnMe(nBu) → ZnMe⁻ + nBu", "eV": {"ωB97M-V": 2.13, "PBE0-D3(BJ)": 2.04, "r²SCAN-D4": 1.97, "B2GP-PLYP-D3(BJ)": 2.11, "CCSD(T)": 2.23}, "agreement": "They agree on its sign, and span 0.26 eV (12% of ωB97M-V's).", "of_which_eV": {"zero-point": -0.21, "spin–orbit": 0.0}}, {"dissociative attachment": "e⁻ + ZnMe(nBu) → ZnMe + nBu⁻", "eV": {"ωB97M-V": 2.97, "PBE0-D3(BJ)": 2.96, "r²SCAN-D4": 2.89, "B2GP-PLYP-D3(BJ)": 2.99, "CCSD(T)": 3.08}, "agreement": "They agree on its sign, and span 0.19 eV (6% of ωB97M-V's).", "of_which_eV": {"zero-point": -0.19, "spin–orbit": 0.0}}, {"ion pair": "e⁻ + ZnMe(nBu) → ZnMe⁻ + nBu⁺ (rearranged) + e⁻", "eV": {"ωB97M-V": 9.08, "PBE0-D3(BJ)": 9.08, "r²SCAN-D4": 9.07, "B2GP-PLYP-D3(BJ)": 9.16, "CCSD(T)": 9.36}, "agreement": "They agree on its sign, and span 0.29 eV (3% of ωB97M-V's).", "of_which_eV": {"zero-point": -0.21, "spin–orbit": 0.0}}]}], "notes": ["In ωB97M-V the lowest dissociative ionisation here is e⁻ + ZnMe(nBu) → ZnMe + nBu⁺ (rearranged) + 2 e⁻, at 9.89 eV. Another is lower in PBE0-D3(BJ), r²SCAN-D4, B2GP-PLYP-D3(BJ) and CCSD(T).", "Of the thresholds given, the lowest whose ion keeps its own bonds is e⁻ + ZnMe(nBu) → Zn(nBu)⁺ + CH3 + 2 e⁻, at 9.89 eV.", "In ωB97M-V the lowest dissociative attachment here is e⁻ + ZnMe(nBu) → ZnMe⁻ + nBu, at 2.13 eV. It's the lowest in the other methods too."]}, "structures": [{"species": "ZnMe(nBu)", "spin": "singlet", "in_ωB97X-D3(BJ)": {"parts": [{"part": "Zn", "count": 1, "Hirshfeld_charge_e": 0.47}, {"part": "Me", "count": 1, "distances_Å": {"Zn–C": 1.945}, "Hirshfeld_charge_e": -0.24}, {"part": "nBu", "count": 1, "distances_Å": {"Zn–C": 1.955}, "Hirshfeld_charge_e": -0.23}], "angles_degrees": {"C–Zn–C": [180]}, "zero_point_energy_eV": 4.288, "atoms_Å": "Zn 0.000 0.000 0.000; C 0.562 0.392 -1.821; H 1.316 -0.333 -2.173; H 1.009 1.398 -1.899; H -0.288 0.352 -2.523; C 1.230 -3.820 2.509; C 0.417 -2.753 1.778; C 0.307 -1.433 2.544; C -0.563 -0.386 1.832; H 2.258 -3.471 2.704; H 0.774 -4.065 3.483; H 1.297 -4.752 1.926; H -0.599 -3.135 1.571; H 0.873 -2.562 0.786; H 1.325 -1.034 2.707; H -0.092 -1.648 3.554; H -0.581 0.553 2.414; H -1.613 -0.735 1.806"}}, {"species": "ZnMe(nBu)⁺", "spin": "doublet", "⟨S²⟩_in_ωB97M-V": 0.76, "starts_relaxed": {"by the learned potential": 26, "by DFT": 2}, "in_ωB97X-D3(BJ)": {"parts": [{"part": "Zn", "count": 1, "Hirshfeld_charge_e": 0.58, "Hirshfeld_spin": 0.12}, {"part": "Me", "count": 1, "distances_Å": {"Zn–C": 1.949}, "Hirshfeld_charge_e": -0.03, "Hirshfeld_spin": 0.15}, {"part": "nBu", "count": 1, "distances_Å": {"Zn–C": 2.19}, "Hirshfeld_charge_e": 0.45, "Hirshfeld_spin": 0.73}], "angles_degrees": {"C–Zn–C": [151]}, "zero_point_energy_eV": 4.239, "atoms_Å": "Zn 0.000 0.000 0.000; C 0.585 1.812 -0.415; H 1.299 2.138 0.355; H -0.295 2.470 -0.423; H 1.063 1.793 -1.405; C 0.344 -2.234 -1.325; C -0.101 -3.249 -0.272; C -0.107 -2.662 1.143; C -0.961 -1.452 1.327; H -0.454 -1.490 -1.555; H 1.292 -1.730 -1.046; H 0.541 -2.697 -2.304; H 0.576 -4.115 -0.291; H -1.103 -3.631 -0.527; H 0.920 -2.478 1.508; H -0.515 -3.410 1.861; H -0.901 -0.898 2.274; H -1.947 -1.420 0.835"}}], "run_times": ["ωB97X-D3(BJ) relaxations of a neutral species, with its vibrations, and its single points in four functionals and with spin–orbit coupling, and its ions at that structure, its Hartree–Fock orbitals and its dipole in small fields, in PySCF (18 atoms): 565 s on 8 vCPUs (AMD EPYC).", "CCSD(T) in a quadruple-zeta basis, in PySCF, 3 runs (18 atoms): 691 to 3,577 s each on 32 vCPUs (AMD EPYC, Intel Xeon).", "search over the ions' shapes, conformers and spins, with the learned potential OrbMol-v2, 5 runs (4 to 18 atoms): 16 to 180 s each on 4 vCPUs (AMD EPYC).", "ωB97X-D3(BJ) relaxations of a cation, with its vibrations, and its single points in four functionals and with spin–orbit coupling, in PySCF (18 atoms): 541 s on 8 vCPUs (AMD EPYC).", "ωB97X-D3(BJ) relaxations of an anion, in PySCF (18 atoms): 383 s on 8 vCPUs (AMD EPYC).", "search over shapes, conformers and spins, with the learned potential OrbMol-v2 (14 atoms): 22 s on 4 vCPUs (AMD EPYC).", "ωB97X-D3(BJ) relaxations of a neutral species, with its vibrations, and its single points in four functionals and with spin–orbit coupling, and its ions at that structure, its Hartree–Fock orbitals and its dipole in small fields, in PySCF, 4 runs (4 to 14 atoms): 35 to 809 s each on 4 vCPUs (AMD EPYC).", "CCSD(T) in a quadruple-zeta basis, in PySCF, 6 runs (14 atoms): 345 to 3,840 s each on 16 vCPUs (AMD EPYC, Intel Xeon).", "ωB97X-D3(BJ) relaxations of a cation, with its vibrations, and its single points in four functionals and with spin–orbit coupling, in PySCF, 4 runs (4 to 14 atoms): 17 to 556 s each on 4 vCPUs (AMD EPYC).", "ωB97X-D3(BJ) relaxations of an anion, with its vibrations, and its single points in four functionals and with spin–orbit coupling, in PySCF, 4 runs (4 to 14 atoms): 29 to 606 s each on 4 vCPUs (AMD EPYC).", "CCSD(T) in a quadruple-zeta basis, in PySCF, 3 runs (4 atoms): 9 to 14 s each on 4 vCPUs (AMD EPYC).", "CCSD(T) in a quadruple-zeta basis, in PySCF, 9 runs (5 to 13 atoms): 27 to 409 s each on 8 vCPUs (AMD EPYC, Intel Xeon)."]}